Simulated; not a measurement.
{"formula": "AlN", "space_group": "P6_3mc", "property": "point defect", "of": {"defect": "Ti on Al's site"}, "method": {"name": "HSE06 supercell at one k-point, with the atoms relaxed from where r²SCAN left them after a search in PBEsol, and corrected for its size, with r²SCAN's changes of energy in a larger supercell of 156 atoms", "program": "VASP 6.6.1, with our DFT code for the band gap and the permittivities, and pydefect 0.10.1 for the correction", "known_error": "Twenty donors' levels were 0.13 eV from measured ones on average, but the eight deeper than 0.1 eV were 0.3 off and the worst 1.2; those tests had no larger supercell and no relaxation in the hybrid."}, "notes": ["Charges from +1 to −3 were calculated, in a supercell of 64 atoms whose images lie 9.6 Å apart. There, at one mean-value k-point, away from Γ, VASP relaxed 20 defect structures with PBEsol, and then, with r²SCAN, the best at each charge that the defect held. A relaxation stops, often at its first step in the second functional, once it is predicted to gain under 4 meV more in the first or 8 meV in the second, and that gain is counted. One that runs out of steps may have up to 50 meV left. The size correction (after Kumagai and Oba) uses a static permittivity of 7.7 to 9.1 by axis.", "Where Ti has a partly filled d or f shell, its levels are less sure, since its starting structures and spins are r²SCAN's, and a hybrid too can misplace such a shell.", "Each charge's spin was chosen in PBEsol, at a k-point that splits degenerate levels, so a higher one may be the true one. Only the nearest neighbours are listed, so longer bonds may be left out.", "The remaining notes are on the crystal's structure and ground state.", "The gap in r²SCAN is typically 20 to 30% too narrow, by our tests."], "caution": "Some of these results are doubtful; see the notes after them.", "values": {"host_band_gap_eV": 5.6, "stable_charges": [1, 0, -1], "transition_levels": [{"charges": "+1/0", "above_valence_band_eV": 3.53, "below_conduction_band_eV": 2.07}, {"charges": "0/-1", "above_valence_band_eV": 4.88, "below_conduction_band_eV": 0.71}], "capture_of_a_carrier": {"charge_before": 0, "captures": "hole", "zero_phonon_line_eV": 3.53, "relaxation_energy_eV": 0.84, "mean_phonon_energy_meV": 87, "huang_rhys_factor": 9.7, "classical_barrier_to_nonradiative_capture_eV": 2.15, "emission_peak_if_radiative_eV": 2.69, "emission_width_at_300_K_eV": 0.66}}, "structure": {"cell": {"a": 3.107, "c": 4.979}, "sites": [["Al", "2b", "1/3", "2/3", 0], ["N", "2b", "1/3", "2/3", 0.3816]], "relaxed_in": "r²SCAN", "starting_structure": "a measured one from the Crystallography Open Database"}, "ground_state": {"method": "r²SCAN", "program": "our DFT code", "energy_above_hull_meV_per_atom": 0, "magnetic_order": "none"}, "notes_on_the_results": {"notes": ["VASP then relaxed the perfect cell and five of the defect's structures in HSE06, on the same lattice. The perfect cell's atoms hardly moved. The valence-band top is the perfect cell's highest level, moved by r²SCAN's step from its k-point to the true top, and the gap of 5.6 eV is HSE06's by our DFT code.", "With r²SCAN, VASP also relaxed the states that are stable or nearly so in a larger supercell, of 156 atoms whose images lie 12.3 Å apart, and corrected them likewise. That changed their energies by −0.01 eV at +1, +0.01 eV at 0 and −0.01 eV at −1. HSE06 wasn't run in that cell, and its energies at those charges are given the same changes.", "As the Fermi level rises through the gap, the defect's charge goes from +1 to 0, then −1. (+1/0) lies 3.53 eV above the valence-band top and 2.07 eV below the conduction-band bottom. (0/−1) lies 4.88 eV above the valence-band top and 0.71 eV below the conduction-band bottom.", "Counting from the valence-band top, the study from r²SCAN's energies, in the same gap, has (+1/0) at 3.90 eV; (0/−1) at 5.02 eV.", "At a charge of +1, it has 4 N at 1.91 Å, where Al had 4 N at 1.89 Å. At a charge of 0, with one unpaired electron and 96% of the atoms' spin on one Ti, it has 4 N at 1.96 to 2.06 Å, where Al had 4 N at 1.89 Å. At a charge of −1, with two unpaired electrons and 97% of the atoms' spin on one Ti, it has 4 N at 2.06 to 2.22 Å, where Al had 4 N at 1.89 Å.", "The defect's own relaxation in HSE06 gained 0.01 eV at +1, 0.01 eV at 0, 0.01 eV at −1, 0.05 eV at −2 and 0.01 eV at −3.", "At a charge of 0 the defect can capture a hole from the valence-band top, which frees 3.53 eV. The atoms then move, by 1.0 amu^½ Å in mass-weighted distance, and give 0.84 eV to phonons, so the emission peaks at 2.69 eV. Of that relaxation, 0.26 eV is the correction for the cell's size, mostly for the ions' polarisation beyond it. The motion and its forces are only those within the cell. By the forces that set off that motion, the phonons' mean energy is 87 meV, and so the Huang–Rhys factor is 9.7. That makes the band 0.64 eV wide at half its height in the cold, and 0.66 eV at 300 K. The two states' parabolas cross 2.2 eV up, which is the classical barrier to capture without light. Any error in HSE06's gap passes into these energies. Stiff modes rule the phonons' mean energy, so the Huang–Rhys factor is a lower bound. In our one test, HSE06 put the emission of C in GaN 0.6 eV too low.", "HSE06 often makes so wide a gap too narrow, by a few tenths of an eV or, in the widest, by over 2 eV, so levels may lie further from one edge or both than is given, and one just inside the true gap may be missed.", "The remaining notes are on the crystal's structure and ground state.", "Only estimates put some other structures of this formula higher, so one may still be lower. They rest partly on a stored DFT result in our DFT code's r²SCAN, and partly on structures that a learned potential relaxed, and DFT didn't."]}, "run_times": {"this_property": ["Our DFT code, r²SCAN single point (4 atoms, 320 k-points): 4 s on 4 vCPUs (AMD EPYC).", "Our DFT code, HSE06 single point (4 atoms, 144 k-points): 3 s on 16 vCPUs (AMD EPYC).", "Our DFT code, r²SCAN single point with band energies (4 atoms, 600 k-points, bands at 4 k-points): 4 s on 4 vCPUs (AMD EPYC).", "Our DFT code, r²SCAN DFPT Γ-point phonons, permittivity and Born charges with their ground state (4 atoms, 320 k-points, 320-point k-mesh for the density and further k-points of its own for the field's response): 8 s on 4 vCPUs (Intel Xeon).", "pydefect, finite-size charge corrections, 29 runs: 2 to 3 s each on 4 vCPUs, summing to 64 s.", "Its runs, timed or not, include those on the perfect crystal, and the semilocal search for the defect's structures."]}}